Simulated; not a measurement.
{"formula": "La2IrPt3Sn4", "space_group": "P-4m2", "property": "Bader charges", "method": {"name": "r²SCAN, with Bader's analysis of the density", "program": "our DFT code", "known_error": "In our tests on over 100 crystals, our DFT code's and VASP's mean charges of an element differed by 0.01 e in the median, and by about 0.3 e at most, in perchlorates, where our DFT code's match a calculation with all the electrons."}, "notes": ["Sites are numbered by element in the order of the structure's list, and are given only where an element's atoms differ by 0.05 e or more.", "A Bader charge is not an oxidation state: in a salt it's usually smaller, and in an alloy it also counts how the atoms share the space.", "Our own script averages the atoms' charges, and gives any maximum of the density on a bond between two like atoms of a non-metal or metalloid to those atoms.", "Electrons between the atoms, as in an electride, count as an atom's unless the density has a maximum there.", "The values leave out spin–orbit coupling."], "structure": {"cell": {"a": 4.571, "c": 10.77}, "sites": [["La", "2g", 0, 0.5, 0.244], ["Ir", "1a", 0, 0, 0], ["Pt", "1b", 0.5, 0.5, 0], ["Pt", "2g", 0, 0.5, 0.6303], ["Sn", "1c", 0.5, 0.5, 0.5], ["Sn", "1d", 0, 0, 0.5], ["Sn", "2g", 0, 0.5, 0.8732]], "relaxed_in": "r²SCAN", "starting_structure": "a calculated one from the Alexandria database"}, "values": {"mean_charges_e": {"La": 1.65, "Ir": -1.12, "Pt": -1.39, "Sn": 0.5}, "charges_of_unlike_sites_e": {"Pt1": -1.09, "Pt2": -1.54}, "mean_basin_volumes_Å3": {"La": 22.7, "Ir": 24.5, "Pt": 25.7, "Sn": 19.6}}, "ground_state": {"method": "r²SCAN", "program": "our DFT code", "energy_above_hull_meV_per_atom": 29, "magnetic_order": "none"}, "run_times": {"this_property": ["Our DFT code, r²SCAN single point with Bader charges (10 atoms, 384 k-points): 43 s on 4 vCPUs (AMD EPYC)."]}}